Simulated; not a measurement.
{"formula": "SrMg2Cu2Ge2", "space_group": "R-3m", "property": "Bader charges", "method": {"name": "r²SCAN, with Bader's analysis of the density", "program": "our DFT code", "known_error": "In our tests on over 100 crystals, our DFT code's and VASP's mean charges of an element differed by 0.01 e in the median, and by about 0.3 e at most, in perchlorates, where our DFT code's match a calculation with all the electrons."}, "notes": ["A Bader charge is not an oxidation state: in a salt it's usually smaller, and in an alloy it also counts how the atoms share the space.", "Our own script averages the atoms' charges, and gives any maximum of the density on a bond between two like atoms of a non-metal or metalloid to those atoms.", "Electrons between the atoms, as in an electride, count as an atom's unless the density has a maximum there."], "values": {"mean_charges_e": {"Sr": 1.39, "Mg": 1.55, "Cu": -0.58, "Ge": -1.66}, "mean_basin_volumes_Å3": {"Sr": 20.0, "Mg": 6.5, "Cu": 20.5, "Ge": 31.5}}, "structure": {"cell": {"a": 4.292, "c": 25.754}, "sites": [["Sr", "3a", 0, 0, 0], ["Mg", "6c", 0, 0, 0.1348], ["Cu", "6c", 0, 0, 0.4259], ["Ge", "6c", 0, 0, 0.2477]], "relaxed_in": "r²SCAN", "starting_structure": "a calculated one from the Alexandria database"}, "ground_state": {"method": "r²SCAN", "program": "our DFT code", "energy_above_hull_meV_per_atom": 16, "magnetic_order": "none"}, "run_times": {"this_property": ["Our DFT code, r²SCAN single point with Bader charges (7 atoms, 722 k-points): 15 s on 4 vCPUs (AMD EPYC)."]}}